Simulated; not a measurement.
{"material": "amorphous SiO₂/largely crystalline HfO₂ with an oxide layer of Sr, at 10.9×10¹⁴ cations/cm²", "family": "thinner and thicker dipole layers between amorphous silica and largely crystalline hafnia", "design": {"dopant": "Sr", "codopant": null, "share": 50, "cations": 12}, "added_cations_1e14_per_cm2": {"Sr": 10.88}, "method": "Learned potentials made this structure. NEP89 quenched the two films, and PET-MAD relaxed them, and then, with every mass set to 25 u, melted the middle of the stack at 5000 K, held it at 3200 K for 4.5 ps, cooled it to 1400 K in 9 ps and then to 100 K, and relaxed it. r²SCAN at 500 eV (PAW, Γ point, dipole correction) then relaxed it for up to 12 steps, towards 0.12 eV/Å. Atoms tagged 0 stayed where the potentials put them, and those tagged 2 moved as one body. The undoped stacks' and crystalline oxides' values were calculated beforehand in the DFT code, with the same PAW files. A threshold shift is the vacuum step of a blank, which is the same stack with a layer of HfO₂, less this stack's. The blank's layer has as many cations as this one. What HSE06 adds to the blank is taken from a blank with eight. No cell was tested for whether bonds still join the silica to the hafnia.", "check_against_measurements": "At this dose the method failed its check. With La, Al and Y, mean shifts from the blank were 0.37 V off, where predicting no shift gives 0.29, though the three came out in the measured order. From the stack with no layer, which wasn't the check's zero, they were 0.20 V off. The measured values were interpolated or scaled from other doses, and the other elements and quantities are unchecked at this one. Measured with Sr alone, in other stacks: the most negative of five caps of unknown dose (Kirsch et al., Applied Physics Letters, 2008), whose shifts were 0.25 to 0.6 V in size (Sivasubramani et al., VLSI Symposium 2007).", "limits": "There is no silicon channel, gate metal or fixed charge, and the layer was put at the interface by hand. The potentials have no explicit long-range electrostatics. PET-MAD's energies favour large dipoles more than r²SCAN's do, so it probably exaggerates differences between layers. The slab's free faces can set its gap. The melt's height is fixed by an assumed volume for each oxide, which the added thickness mostly repeats.", "note": "This is one small glass. Its step scatters from glass to glass by 0.6 to 1.2 V, depending on the layer, so only the mean of many is a prediction. A state's shares are as the DFT code divides it among the atoms, and another division would give other shares.", "zero_of_the_shifts": "The blank only adds HfO₂ to HfO₂, which should shift nothing, yet its vacuum step lies 0.41 ± 0.05 V from that of the stack with no layer, for an unknown cause. So the zero of these shifts is unsure by about that much, and those from the blank were mostly more negative than the measured ones.", "threshold_shift_of_all_cells_V": {"mean": -1.608, "standard_error": 0.092, "cells": 128, "mean_from_the_stack_with_no_layer": -1.198}, "r2SCAN": {"vacuum_step_hafnia_less_silica_eV": 1.81, "slab_gap_eV": 2.477, "highest_filled_state_shares": {"O": 0.96, "Si": 0.0, "Hf": 0.04, "Sr": 0.0}, "lowest_empty_state_shares": {"O": 0.69, "Si": 0.28, "Hf": 0.0, "Sr": 0.03}, "threshold_shift_V": -4.601, "largest_force_left_eV_per_angstrom": 0.105, "dopants": {"Sr": {"effective_coordination_number": 5.2, "oxygen_bond_angstrom": 2.537, "share_of_its_oxygens_on_Si": 0.42, "share_of_its_oxygens_on_Hf": 0.57}}, "Si_O_Si_bridges": 43, "oxygens_on_one_Si": 10, "O_O_bonds": 0}, "structure_from_the_learned_potentials": {"cell_angstrom": [10.5, 10.5, 31.0], "elements": "O O O O O O Si O O O O Si O Si O O O O O O Si Si O O O Si O O Si Si O O Si O O O Si Si O O O Si O Si O Si O O O O O Si Si Si O O Si Si O Si O Si O Si O O O Si O O O Si O Hf Hf O O Hf O Hf Hf O O Hf O O Hf O O O O O Hf Hf Hf O O O O O O Hf O Hf O O O Hf O Hf O Hf Hf Hf O O Hf O O O O O O Hf O O O O O O O O Hf O O O Hf Hf O O Hf Hf O O O Sr O O O O O Sr Sr Sr O O Sr O Sr O Sr Sr O Sr Sr Sr Sr O", "tags": "011100101001001010101011100101000010110010110100011001110010010011011101122211221122222221111111222122221222111221111121211112221121122121222111111111111111111111111111", "positions_angstrom": [[5.513, 0.102, 5.799], [9.501, 0.949, 10.153], [0.581, 1.09, 17.294], [7.162, 4.425, 11.003], [1.048, 9.253, 6.562], [4.401, 6.578, 8.687], [4.278, 3.656, 9.932], [0.268, 1.223, 5.758], [4.524, 3.563, 13.411], [9.171, 1.807, 7.744], [7.974, 6.078, 5.629], [4.209, 2.225, 12.553], [6.774, 4.021, 6.608], [9.333, 6.546, 8.371], [7.872, 1.02, 12.177], [2.059, 8.61, 8.876], [9.687, 9.586, 12.183], [5.366, 3.629, 8.689], [9.544, 6.436, 9.965], [2.837, 3.448, 9.249], [5.114, 7.645, 9.679], [8.251, 4.642, 6.408], [4.529, 4.979, 10.816], [4.891, 5.478, 15.195], [2.686, 1.774, 12.847], [6.03, 10.327, 8.813], [4.247, 4.987, 6.645], [6.377, 0.595, 10.189], [10.263, 1.562, 8.896], [2.325, 7.365, 9.982], [8.074, 7.434, 7.816], [4.642, 2.486, 6.39], [9.298, 1.867, 6.124], [9.106, 3.44, 5.686], [9.833, 6.224, 12.626], [2.879, 0.58, 6.298], [6.427, 0.257, 11.845], [1.172, 2.021, 13.527], [4.71, 0.629, 8.272], [7.489, 8.835, 5.703], [0.011, 1.687, 12.39], [4.408, 0.924, 6.682], [1.996, 5.844, 9.269], [10.364, 0.796, 15.885], [7.22, 0.104, 7.759], [6.035, 5.463, 11.304], [5.75, 8.758, 8.576], [9.016, 5.047, 7.797], [2.831, 7.26, 6.742], [9.928, 9.703, 15.881], [1.262, 7.316, 11.215], [1.318, 0.357, 6.678], [1.547, 7.996, 7.468], [1.458, 4.264, 9.644], [1.001, 3.473, 14.131], [0.812, 4.666, 11.081], [7.268, 7.373, 6.383], [4.265, 6.544, 7.065], [6.211, 9.223, 11.911], [5.257, 3.793, 7.077], [1.049, 0.831, 8.215], [5.645, 4.621, 14.09], [5.643, 7.14, 6.423], [7.098, 10.354, 6.147], [4.468, 2.431, 10.952], [3.771, 7.877, 10.603], [0.276, 7.023, 7.751], [9.454, 0.593, 11.826], [6.276, 6.899, 10.526], [0.31, 3.135, 9.173], [8.124, 0.929, 5.486], [0.067, 6.138, 11.255], [4.638, 9.484, 19.516], [0.419, 1.896, 25.084], [0.42, 7.15, 25.082], [5.672, 3.049, 25.505], [0.173, 9.689, 19.687], [5.731, 0.907, 18.678], [9.173, 8.3, 25.507], [9.17, 9.735, 23.978], [0.504, 0.274, 21.287], [9.114, 9.751, 21.813], [2.164, 8.298, 25.508], [7.419, 7.152, 25.087], [7.419, 0.646, 23.497], [3.919, 0.646, 23.495], [2.17, 4.484, 23.985], [5.67, 8.3, 25.514], [9.17, 5.858, 25.456], [9.297, 6.786, 20.588], [6.302, 1.89, 20.423], [5.701, 4.604, 21.827], [2.87, 6.024, 18.476], [8.9, 8.64, 19.945], [7.512, 0.712, 21.382], [9.201, 7.931, 18.052], [7.423, 3.372, 23.691], [3.919, 5.897, 23.5], [0.422, 5.889, 23.502], [9.018, 4.756, 17.119], [0.421, 3.363, 23.693], [3.919, 7.148, 25.086], [5.666, 0.608, 25.452], [2.168, 9.733, 23.977], [3.963, 1.562, 18.895], [0.419, 8.613, 23.684], [2.172, 5.856, 25.457], [5.671, 4.489, 23.981], [3.809, 4.664, 19.635], [4.112, 8.767, 21.254], [4.234, 7.267, 17.752], [5.669, 9.737, 23.983], [9.173, 4.487, 23.984], [5.855, 8.249, 18.416], [7.582, 10.253, 19.564], [9.061, 4.505, 21.897], [9.625, 5.814, 18.661], [5.73, 9.992, 21.907], [2.167, 3.045, 25.513], [7.159, 9.152, 14.747], [3.92, 3.371, 23.696], [7.06, 7.585, 19.873], [2.154, 4.421, 21.874], [3.933, 5.629, 21.387], [9.192, 7.088, 14.944], [9.168, 0.606, 25.451], [3.92, 8.62, 23.698], [0.419, 0.639, 23.499], [7.705, 4.926, 19.449], [0.988, 0.813, 14.628], [7.418, 5.898, 23.503], [2.733, 4.651, 17.101], [8.306, 8.288, 16.107], [9.17, 3.048, 25.51], [5.668, 5.858, 25.455], [6.0, 9.874, 17.235], [7.42, 1.902, 25.08], [0.253, 3.559, 21.305], [7.419, 8.62, 23.696], [2.168, 0.603, 25.449], [3.918, 1.898, 25.081], [7.424, 5.842, 21.151], [2.286, 9.796, 21.823], [5.288, 7.154, 21.554], [2.412, 7.728, 15.185], [6.887, 1.149, 15.268], [0.978, 6.597, 18.297], [6.89, 3.804, 14.643], [3.002, 7.169, 20.424], [5.354, 1.077, 12.834], [6.596, 2.211, 17.464], [6.293, 4.723, 17.325], [7.916, 7.832, 12.782], [4.83, 7.972, 15.326], [6.769, 7.2, 16.891], [9.143, 1.811, 15.65], [2.475, 5.3, 14.924], [5.995, 5.777, 12.907], [0.635, 8.468, 13.889], [0.131, 4.132, 19.435], [8.879, 2.519, 18.327], [7.616, 2.755, 9.658], [9.399, 1.792, 21.109], [2.08, 2.699, 18.287], [3.978, 2.17, 21.313], [1.142, 8.93, 17.594], [9.261, 4.516, 14.721], [1.48, 1.94, 20.784]]}, "structure_after_r2SCAN": {"cell_angstrom": [10.5, 10.5, 31.0], "elements": "O O O O O O Si O O O O Si O Si O O O O O O Si Si O O O Si O O Si Si O O Si O O O Si Si O O O Si O Si O Si O O O O O Si Si Si O O Si Si O Si O Si O Si O O O Si O O O Si O Hf Hf O O Hf O Hf Hf O O Hf O O Hf O O O O O Hf Hf Hf O O O O O O Hf O Hf O O O Hf O Hf O Hf Hf Hf O O Hf O O O O O O Hf O O O O O O O O Hf O O O Hf Hf O O Hf Hf O O O Sr O O O O O Sr Sr Sr O O Sr O Sr O Sr Sr O Sr Sr Sr Sr O", "tags": "011100101001001010101011100101000010110010110100011001110010010011011101122211221122222221111111222122221222111221111121211112221121122121222111111111111111111111111111", "positions_angstrom": [[5.513, 0.102, 5.799], [9.536, 0.917, 10.148], [0.617, 1.131, 17.317], [7.154, 4.438, 10.954], [1.048, 9.253, 6.562], [4.401, 6.578, 8.687], [4.281, 3.648, 9.943], [0.268, 1.223, 5.758], [4.59, 3.525, 13.399], [9.171, 1.807, 7.744], [7.974, 6.078, 5.629], [4.257, 2.188, 12.555], [6.774, 4.021, 6.608], [9.333, 6.546, 8.371], [7.922, 0.992, 12.136], [2.059, 8.61, 8.876], [9.705, 9.526, 12.17], [5.366, 3.629, 8.689], [9.543, 6.44, 9.959], [2.837, 3.448, 9.249], [5.118, 7.646, 9.693], [8.251, 4.642, 6.408], [4.518, 4.976, 10.822], [4.957, 5.418, 15.226], [2.739, 1.731, 12.844], [6.03, 10.327, 8.813], [4.247, 4.987, 6.645], [6.382, 0.579, 10.185], [10.263, 1.562, 8.896], [2.323, 7.361, 9.988], [8.074, 7.434, 7.816], [4.642, 2.486, 6.39], [9.298, 1.867, 6.124], [9.106, 3.44, 5.686], [9.826, 6.229, 12.637], [2.879, 0.58, 6.298], [6.474, 0.216, 11.844], [1.227, 1.983, 13.535], [4.71, 0.629, 8.272], [7.489, 8.835, 5.703], [0.084, 1.613, 12.378], [4.408, 0.924, 6.682], [2.005, 5.845, 9.252], [10.415, 0.814, 15.906], [7.22, 0.104, 7.759], [6.028, 5.458, 11.314], [5.75, 8.758, 8.576], [9.016, 5.047, 7.797], [2.831, 7.26, 6.742], [9.94, 9.73, 15.922], [1.249, 7.315, 11.195], [1.318, 0.357, 6.678], [1.547, 7.996, 7.468], [1.461, 4.272, 9.644], [1.054, 3.452, 14.087], [0.806, 4.679, 11.069], [7.268, 7.373, 6.383], [4.265, 6.544, 7.065], [6.271, 9.18, 11.859], [5.257, 3.793, 7.077], [1.049, 0.831, 8.215], [5.705, 4.575, 14.109], [5.643, 7.14, 6.423], [7.098, 10.354, 6.147], [4.493, 2.419, 10.944], [3.769, 7.881, 10.598], [0.276, 7.023, 7.751], [9.504, 0.539, 11.831], [6.271, 6.879, 10.516], [0.316, 3.139, 9.154], [8.124, 0.929, 5.486], [0.055, 6.146, 11.268], [4.726, 9.495, 19.589], [0.481, 1.925, 25.167], [0.482, 7.18, 25.165], [5.734, 3.078, 25.589], [0.221, 9.737, 19.76], [5.832, 0.899, 18.772], [9.235, 8.33, 25.59], [9.232, 9.765, 24.062], [0.576, 0.296, 21.386], [9.177, 9.768, 21.886], [2.226, 8.327, 25.592], [7.481, 7.181, 25.17], [7.481, 0.676, 23.581], [3.981, 0.676, 23.579], [2.232, 4.514, 24.069], [5.732, 8.329, 25.598], [9.232, 5.887, 25.539], [9.365, 6.81, 20.643], [6.384, 1.905, 20.492], [5.757, 4.628, 21.896], [2.919, 6.038, 18.563], [8.957, 8.669, 20.04], [7.583, 0.734, 21.478], [9.256, 7.962, 18.112], [7.485, 3.402, 23.774], [3.982, 5.927, 23.584], [0.485, 5.918, 23.586], [9.068, 4.743, 17.21], [0.483, 3.393, 23.776], [3.981, 7.178, 25.17], [5.729, 0.638, 25.536], [2.23, 9.763, 24.06], [4.06, 1.57, 18.93], [0.482, 8.642, 23.767], [2.234, 5.885, 25.54], [5.733, 4.518, 24.064], [3.869, 4.676, 19.716], [4.183, 8.802, 21.348], [4.257, 7.294, 17.805], [5.731, 9.766, 24.066], [9.235, 4.516, 24.068], [5.904, 8.24, 18.503], [7.649, 10.268, 19.656], [9.119, 4.532, 21.968], [9.68, 5.821, 18.759], [5.788, 10.03, 21.976], [2.23, 3.075, 25.597], [7.183, 9.122, 14.786], [3.982, 3.401, 23.779], [7.126, 7.586, 19.933], [2.22, 4.442, 21.948], [3.991, 5.656, 21.472], [9.199, 7.083, 15.014], [9.23, 0.635, 25.534], [3.982, 8.649, 23.781], [0.481, 0.668, 23.582], [7.767, 4.925, 19.531], [1.055, 0.792, 14.651], [7.48, 5.928, 23.586], [2.783, 4.652, 17.186], [8.321, 8.275, 16.202], [9.232, 3.077, 25.594], [5.73, 5.887, 25.538], [6.155, 9.852, 17.321], [7.482, 1.932, 25.163], [0.326, 3.584, 21.409], [7.481, 8.649, 23.779], [2.23, 0.633, 25.532], [3.981, 1.928, 25.165], [7.487, 5.832, 21.248], [2.348, 9.818, 21.891], [5.344, 7.189, 21.639], [2.457, 7.639, 15.135], [6.969, 1.111, 15.366], [1.027, 6.602, 18.357], [6.965, 3.755, 14.608], [3.082, 7.194, 20.474], [5.407, 1.041, 12.809], [6.725, 2.181, 17.533], [6.373, 4.684, 17.444], [7.916, 7.79, 12.896], [4.843, 7.924, 15.428], [6.801, 7.17, 16.957], [9.226, 1.842, 15.586], [2.536, 5.236, 15.0], [6.022, 5.742, 12.914], [0.632, 8.444, 13.988], [0.189, 4.151, 19.528], [8.978, 2.499, 18.482], [7.628, 2.702, 9.75], [9.466, 1.814, 21.18], [2.15, 2.705, 18.401], [4.054, 2.194, 21.402], [1.135, 8.954, 17.716], [9.316, 4.466, 14.844], [1.546, 1.96, 20.856]]}, "run_times": ["melt and quench of 2 cells with the learned potential PET-MAD, 64 runs (168 atoms): 3,206 to 5,577 s each on 4 vCPUs (AMD EPYC, Intel Xeon).", "r²SCAN relaxation, 128 runs (168 atoms): 98 to 1,326 s each on 16 vCPUs (AMD EPYC, Intel Xeon).", "HSE06 single point, 4 runs (168 atoms): 426 to 1,154 s each on 16 vCPUs (AMD EPYC, Intel Xeon)."]}